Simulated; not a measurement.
{"formula": "BaCuAs", "space_group": "P-6m2", "property": "band gap under pressure", "method": {"name": "r²SCAN+rVV10, from cells of slightly less and more volume with the shape and atoms relaxed, at 0 K", "program": "dft", "known_error": "In our tests of r²SCAN on nine mostly stiff crystals without moments, the gap's dE/d ln V was on average 1.0 eV from the measured one and its dE/dP 7 meV per GPa, though a soft crystal's error per GPa can be many times that."}, "caution": "Some of these results are doubtful; see the notes after them.", "values": {"gap_slope_with_pressure_meV_per_GPa": 4.0, "gap_slope_with_log_volume_eV": -0.24, "least_direct_gap_slope_with_log_volume_eV": null, "hydrostatic_bulk_modulus_GPa": 59.6}, "structure": {"cell": {"a": 4.292, "c": 4.626}, "sites": [["Ba", "1a", 0, 0, 0], ["Cu", "1d", "1/3", "2/3", 0.5], ["As", "1f", "2/3", "1/3", 0.5]], "relaxed_in": "r²SCAN+rVV10", "starting_structure": "a calculated one from the Alexandria database"}, "ground_state": {"method": "r²SCAN+rVV10", "program": "dft", "energy_above_hull_meV_per_atom": 0, "band_gap_eV": 0.18, "magnetic_order": "none"}, "notes_on_the_results": {"notes": ["With 1% less and more volume (steps of 0.01 in ln V), and the shape and atoms relaxed, the pressure changes by +0.61 and −0.58 GPa, which is a bulk modulus of 59.6 GPa. Each 1% of volume changes a by 0.30% and c by 0.40%.", "The r²SCAN+rVV10 gap changes by +3 meV when squeezed and by −2 meV when stretched, so dE/d ln V is −0.24 eV and dE/dP is 4.0 meV per GPa.", "The least direct gap changes by +25 meV when squeezed and by −30 meV when stretched. Those make no single slope. The squeezed side alone gives a dE/d ln V of −2.55 eV and the stretched side −3.04, and neither counts as a result.", "A slope of under 1 eV in the volume is within the method's error, so even its sign is unsure.", "The remaining notes are on the crystal's structure and ground state.", "In r²SCAN+rVV10, a gap as narrow as this crystal's is often half the real one, or less."]}, "run_times": {"this_property": ["r²SCAN+rVV10 relaxation in a fixed cell, 5 runs (3 atoms, 648 k-points, 1 step): 9 to 11 s each on 4 vCPUs (AMD EPYC), summing to 49 s.", "r²SCAN+rVV10 single point with band energies, 3 runs (3 atoms): from 11 s (448 k-points, bands at 169 k-points) to 14 s (7×7×7 k-mesh, bands at 154 k-points) on 4 vCPUs (AMD EPYC), summing to 38 s.", "Together these used 5.8 vCPU-minutes."]}}